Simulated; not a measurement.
{"formula": "CsLi6NbO6", "space_group": "R-3m", "property": "orbital make-up of the electronic states", "method": {"name": "r²SCAN, with Löwdin's projections of the states", "program": "our DFT code", "known_error": "In our tests on 61 crystals, our DFT code and VASP agreed within 0.05 eV on a centre and 1 point on a share nine times in ten, but another choice of orbitals often changes a share by 10 to 60% of itself, and typically moves a centre by 0.1 eV, or by 0.3 for an early metal's d and 0.7 for a metal's p."}, "notes": ["Our DFT code projects the states on free atoms' orbitals, made orthogonal by Löwdin's method, and our own script averages over energy, so counts and shares are approximate.", "A shell's centre is the mean energy of the middle 80% of its filled states, over all its element's atoms, and its marks are the means around their 10% and 90% points. Its count includes its share of the bonds, so a formally empty shell has one too.", "What a shell has below the lowest energy that is counted, as in the 2s bands of N, O and F, is left out, so its count can be short.", "Energies are from the valence-band top, and states are counted down to −12 eV, or −17 for Cs 5p. A shell may have gaps between its marks, so its centre is a mean and needn't be a level. Weight in a distant band can pull a mark far out, and the centre too.", "The shares of the highest filled and the lowest empty state are means over any states that are degenerate with them. Those within 0.3 eV can differ, since a flatter band nearby can outweigh that state.", "The rest of the states lies in shells that aren't named, such as most elements' outer s, or in no orbital, as between the atoms. Most metals' empty p shells aren't projected on, so their neighbours' counts and shares take in part of that weight.", "The empty d shell of Cs isn't projected on, so the other atoms' shares take in part of that weight.", "These states are calculated without spin–orbit coupling, which would split Cs 5p.", "The remaining notes are on the crystal's structure and ground state.", "In a wide-gap oxide of Ti, V, Nb, Ta, Mo or W, the gap in r²SCAN is typically 0 to 15% below the measured edge of absorption, by our tests."], "values": {"filled_shells": {"Cs 5p": {"electrons_per_atom": 5.9, "centre_eV": -7.22, "lower_mark_eV": -7.4, "upper_mark_eV": -5.2}, "Nb 4d": {"electrons_per_atom": 2.6, "centre_eV": -3.13, "lower_mark_eV": -3.6, "upper_mark_eV": -2.3}, "O 2p": {"electrons_per_atom": 5.2, "centre_eV": -1.59, "lower_mark_eV": -3.3, "upper_mark_eV": -0.4}}, "shares_within_0.3_eV_of_the_valence_band_top_percent": {"O 2p": 98, "the rest": 2}, "shares_within_0.3_eV_of_the_conduction_band_bottom_percent": {"Nb 4d": 68, "O 2p": 22, "the rest": 9}, "shares_of_the_highest_filled_state_percent": {"O 2p": 99, "the rest": 1}, "shares_of_the_lowest_empty_state_percent": {"Nb 4d": 68, "O 2p": 19, "the rest": 14}}, "structure": {"cell": {"a": 8.328, "c": 7.351}, "sites": [["Cs", "3a", 0, 0, 0], ["Li", "18g", 0.3414, 0, 0.5], ["Nb", "3b", 0, 0, 0.5], ["O", "18h", 0.1177, 0.8823, 0.6499]], "relaxed_in": "r²SCAN", "starting_structure": "a calculated one, made by putting other elements into a structure from the Materials Project or the Crystallography Open Database and relaxing it with the learned potential PET-OMat"}, "ground_state": {"method": "r²SCAN", "program": "our DFT code", "energy_above_hull_meV_per_atom": 24, "magnetic_order": "none"}, "notes_on_the_results": {"notes": ["The highest energy at which Cs 5p holds most of the states is −6.95 eV, and the next band begins 3.15 eV above that."]}, "run_times": {"this_property": ["Our DFT code, r²SCAN single point with density of states (14 atoms, 5×5×5 k-mesh, 11×11×11 k-mesh for the density of states): 12 s on 16 vCPUs (Intel Xeon)."]}}